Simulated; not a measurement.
{"formula": "YRu2RhB2", "space_group": "Cmmm", "property": "Mössbauer parameters", "of": {"nucleus": "99Ru"}, "method": {"name": "r²SCAN", "program": "dft", "known_error": "In our tests its isomer shifts missed 11 measured ones by 0.06 mm/s on average, of a range of 1.9."}, "notes": ["The parameters are for atoms at rest. Velocities are for the γ ray of 89.4 keV. The coupling is eQVzz, for the excited level's tabulated quadrupole moment Q of +231 mb (Stone, IAEA, INDC(NDS)-0833, 2021).", "The isomer shift is against Ru metal, from the density at the nucleus by a straight line that is fitted to the measured shifts of 11 sites. Four of those are complex ions, which we calculated in salts of our own choice. We haven't compared this nucleus's calculated couplings with measured ones.", "Where the asymmetry is near 1, the signs and Vzz's axis say little."], "structure": {"cell": {"a": 5.544, "b": 9.396, "c": 3.009}, "sites": [["Y", "2a", 0, 0, 0], ["Ru", "4f", 0.25, 0.25, 0.5], ["Rh", "2c", 0.5, 0, 0.5], ["B", "4i", 0, 0.3266, 0]], "relaxed_in": "r²SCAN", "starting_structure": "a calculated one, made by putting other elements into a structure from the Materials Project or the Crystallography Open Database and relaxing it with the learned potential PET-OMat"}, "values": {"sites": {"Ru": {"isomer_shift_mm_per_s": -0.19, "quadrupole_coupling_mm_per_s": 0.41, "Vzz_1e21_V_per_m2": 5.28, "asymmetry": 0.85, "Vzz_axis": "at 87° to its shortest bond (to B)"}}}, "ground_state": {"method": "r²SCAN", "program": "dft", "energy_above_hull_meV_per_atom": 4, "magnetic_order": "none"}, "notes_on_the_results": {"notes": ["By Löwdin's projections, Ru's d orbitals hold 7.28 electrons, and dxy + dx²−y² − (dxz + dyz)/2 − dz² is −0.37, with z along the axis of Vzz. These counts move charge from anions to cations, so they compare only between sites with like neighbours, and to about 0.03 electron. A positive imbalance makes Vzz more positive, but uneven p orbitals, which aren't counted, often outweigh it."]}, "run_times": {"this_property": ["r²SCAN single point with electric field gradients (6 atoms, 4,860 k-points): 14 s on 16 vCPUs (AMD EPYC).", "r²SCAN single point with electric field gradients (6 atoms, 2,496 k-points): 21 s on 4 vCPUs (AMD EPYC).", "r²SCAN single point (6 atoms, 1,152 k-points): 19 s on 4 vCPUs (AMD EPYC).", "Together these used 6.4 vCPU-minutes."]}}